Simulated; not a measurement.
{"formula": "Tl3LaSb2Te6", "space_group": "C2/m", "property": "relaxed structure and formation energy", "method": {"name": "r²SCAN+rVV10", "program": "our DFT code"}, "notes": ["A learned potential took the relaxation's first steps, and DFT finished it. No distortion of lower symmetry was looked for, except any that an order of spins or orbitals brings, so the crystal may be unstable against one.", "The values with spin–orbit coupling rest on a further run, with no atom moved. All the others leave it out. In our tests on six compounds, our DFT code and VASP differed by 0.01 eV per atom on average in the coupling's effect on the formation energy.", "The hull is built from a list of measured and predicted phases of these elements, in the same method. Most of those were relaxed by a learned potential and then loosely by DFT, which in a few left the potential's cell as it was.", "Without spin–orbit coupling, which lowers free atoms of Tl, Pb, Bi and Po, the cohesive energy is too high.", "A label such as Tl1 counts that element's sites, in the structure's order.", "Our list of phases has no other structure of this formula, so none was compared.", "Without spin–orbit coupling, a narrow gap in r²SCAN+rVV10 of a compound of Sb, Te, Hg or Tl can be too wide as well as too narrow.", "With spin–orbit coupling a gap in r²SCAN+rVV10 is usually too narrow, so it needn't be nearer the real one than the gap without."], "structure": {"cell": {"a": 7.837, "b": 13.518, "c": 8.293, "beta": 108.22}, "sites": [["Tl", "2a", 0, 0, 0], ["Tl", "4g", 0, 0.3392, 0], ["La", "2d", 0, 0.5, 0.5], ["Sb", "4h", 0, 0.1668, 0.5], ["Te", "4i", 0.2254, 0, 0.7165], ["Te", "8j", 0.248, 0.3271, 0.7232]], "relaxed_in": "r²SCAN+rVV10", "before_relaxation": {"source": "a calculated one from the Alexandria database", "space_group": "C2/m", "cell": {"a": 7.918, "b": 13.679, "c": 8.424, "beta": 108.22}, "sites": [["Tl", "2a", 0, 0, 0], ["Tl", "4g", 0, 0.3374, 0], ["La", "2d", 0, 0.5, 0.5], ["Sb", "4h", 0, 0.1663, 0.5], ["Te", "4i", 0.2256, 0, 0.7138], ["Te", "8j", 0.2461, 0.3275, 0.7184]]}}, "values": {"formation_energy_eV_per_atom": -0.587, "energy_above_hull_meV_per_atom": 19, "cohesive_energy_eV_per_atom": 3.25, "band_gap_eV": 0.81, "gap_is_direct": false, "least_direct_gap_eV": 1.15, "density_g_per_cm3": 7.01, "volume_Å3_per_atom": 34.78, "magnetic_order": "none", "formation_energy_with_spin_orbit_eV_per_atom": -0.551, "band_gap_with_spin_orbit_eV": 0.55, "least_direct_gap_with_spin_orbit_eV": 0.91, "dimensions_of_bonding": 3, "is_polar": false, "nearest_neighbours_Å": {"Sb–Te": 3.07, "La–Te": 3.21, "Tl–Te": 3.35}, "neighbours": {"Tl1": "6 Te (2 at 3.35 and 4 at 3.43 Å) [TlTe₆ octahedron, angles 81 to 99°]", "Tl2": "6 Te (2 at 3.38, 2 at 3.42 and 2 at 3.44 Å) [TlTe₆ octahedron, angles 81 to 101°]", "La": "6 Te (2 at 3.21 and 4 at 3.23 Å) [LaTe₆ octahedron, angles 86 to 94°]", "Sb": "6 Te (2 at 3.07, 2 at 3.10 and 2 at 3.11 Å) [SbTe₆ octahedron]", "Te1": "2 Sb at 3.07 Å, 1 La at 3.21 Å and 3 Tl (1 at 3.35 and 2 at 3.42 Å)", "Te2": "2 Sb at 3.10 and 3.11 Å, 1 La at 3.23 Å and 3 Tl (1 at 3.38, 1 at 3.43 and 1 at 3.44 Å)"}, "lowest_mixture_of_other_formulas": [{"formula": "TlSbTe2", "space_group": "R-3m", "share_of_atoms": 0.5, "formation_energy_eV_per_atom": -0.243, "structure_is_from": "the Materials Project"}, {"formula": "LaTe2", "space_group": "P4bm", "share_of_atoms": 0.25, "formation_energy_eV_per_atom": -1.642, "structure_is_from": "the Materials Project"}, {"formula": "Tl9SbTe6", "space_group": "I4", "share_of_atoms": 0.222, "formation_energy_eV_per_atom": -0.333, "structure_is_from": "the Materials Project"}, {"formula": "Sb", "share_of_atoms": 0.028}], "energy_above_that_mixture_meV_per_atom": 19}, "repeats": [{"of": "relaxation and ground state", "report": ["VASP relaxed Tl₃LaSb₂Te₆ again in r²SCAN+rVV10, from our DFT code's structure but with its own starting spins, with VASP's own PAW files and energies of the elements. Our DFT code's values are in brackets.", "It has space group C2/m, with a = 7.844 Å (7.837 Å), b = 13.543 Å (13.518 Å), c = 8.299 Å (8.293 Å), β = 108.29° (108.22°), and no atom shifted by more than 0.010 Å within the cell.", "Formation energy: −0.592 eV per atom (−0.587).", "Volume: 34.88 Å³ per atom (34.78).", "Gap: 0.81 eV (0.81)."], "run_times": {"this_calculation": ["The learned potential PET-OMat, finite-difference Hessian to precondition DFT's relaxation, 2 runs (12 atoms): 9 to 11 s each on 4 vCPUs (Intel Xeon)."]}}], "notes_on_the_results": {"notes": ["Through its 6 Te, each Tl shares edges with 6 Tl, 2 La and 4 Sb, and corners with 2 La and 4 Sb. Through its 6 Te, La shares edges with 6 Tl and 6 Sb, and corners with 6 Tl. Through its 6 Te, Sb shares edges with 6 Tl, 3 La and 3 Sb, and corners with 6 Tl.", "The formation energy is relative to hcp Tl, double hcp La, rhombohedral Sb and trigonal Te.", "No moments survive from a start with parallel spins.", "The band gap is indirect, from the zone-boundary point k = (0, 0, 0.5) to the zone-boundary point k = (0, 1, 0). The least direct gap lies at a point near k = (0.03, 0, 0.05). Here k is in the reciprocal axes of the conventional cell."], "on_the_method": {"known_error": "On compounds with a large volume per atom in our tests, it missed measured formation enthalpies by 0.06 eV per atom and volumes by 1.7% on average. Its competing phases and elements may have used any of our builds. Put on one zero, their energies agreed within 0.13 meV per atom in nine of ten, but about one magnetic run in fifty ended in another state."}}, "run_times": {"relaxation_and_ground_state": ["The learned potential PET-MAD, first guess at the structure, which DFT may not use (12 atoms): 12 s on 4 vCPUs (Intel Xeon).", "Our DFT code, r²SCAN+rVV10 single point, 2 runs (12 atoms): 8 s (30 k-points) and 14 s (3×3×3 k-mesh, spin-polarised) on 4 vCPUs (Intel Xeon).", "Our DFT code, r²SCAN+rVV10 relaxation, 2 runs (12 atoms): 9 s (100 k-points, 2 steps) and 16 s (3×3×3 k-mesh, 7 steps) on 16 vCPUs (Intel Xeon).", "Our DFT code, r²SCAN+rVV10 single point with band energies, 4 runs (12 atoms, 63 k-points): from 7 s (bands at 11 k-points) to 16 s (bands at 22 k-points) on 16 vCPUs (Intel Xeon), summing to 51 s.", "Our DFT code, r²SCAN+rVV10+SOC single point with band energies, 2 runs (12 atoms, 30 k-points): 21 s (bands at 11 k-points) and 24 s (with a search for the band edges over many further k-points) on 16 vCPUs (Intel Xeon).", "Together these used 35 vCPU-minutes."]}}